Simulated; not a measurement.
{"formula": "P2O5", "space_group": "Fdd2", "property": "a calculation that gave no result", "of": {"calculation": "a switching path"}, "method": {"name": "a switching path, for the crystal as relaxed in r²SCAN", "program": "The DFT code for the ground state"}, "notes": ["The remaining notes are on the crystal's structure and ground state.", "A real form can lie above another if it is made at high pressure or temperature. DFT can also misrank two forms, as r²SCAN puts rutile above anatase, and hcp Co above bcc.", "The gap in r²SCAN is typically 20 to 30% too narrow, by our tests."], "structure": {"cell": {"a": 8.136, "b": 16.367, "c": 5.321}, "sites": [["P", "16b", 0.0801, 0.0753, 0], ["O", "8a", 0, 0, 0.1431], ["O", "16b", 0.071, 0.3636, 0.4747], ["O", "16b", 0.0843, 0.3062, 0.0188]], "relaxed_in": "r²SCAN", "starting_structure": "a measured one from the Crystallography Open Database"}, "ground_state": {"method": "r²SCAN", "program": "dft", "energy_above_hull_meV_per_atom": 7, "magnetic_order": "none"}, "notes_on_the_results": {"notes": ["The reference, a non-polar structure from which the polarisation would be measured, couldn't be relaxed, or changed too far as it relaxed. Of two possible references that were found, DFT was given only the one that a learned potential, PET-OMat, chose after relaxing each itself. No value here is the potential's.", "The remaining notes are on the crystal's structure and ground state.", "The crystal lies 7 meV per atom above another structure of this formula, a measured one (COD 2003536) in space group Pnma, whose strongest bonds, judged by their lengths, form layers."]}, "run_times": {"this_calculation": ["The learned potential PET-OMat, screening of polarisation-switching paths (14 atoms, 2 paths): 13 s on 4 vCPUs (Intel Xeon).", "r²SCAN relaxation, 2 runs (14 atoms): 9 s (64 k-points, 2 steps) and 71 s (48 k-points, 24 steps) on 4 vCPUs (AMD EPYC).", "r²SCAN single point (14 atoms, 280 k-points): 21 s on 4 vCPUs (AMD EPYC).", "Together these used 7.6 vCPU-minutes."]}}